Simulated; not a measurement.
{"formula": "Ag2CdSnSe2S2", "space_group": "Fmm2", "property": "orbital make-up of the electronic states", "method": {"name": "r²SCAN+rVV10, with Löwdin's projections of the states", "program": "our DFT code", "known_error": "In our tests on 61 crystals, our DFT code and VASP agreed within 0.05 eV on a centre and 1 point on a share nine times in ten, but another choice of orbitals often changes a share by 10 to 60% of itself, and typically moves a centre by 0.1 eV, or by 0.3 for an early metal's d and 0.7 for a metal's p."}, "notes": ["Our DFT code projects the states on free atoms' orbitals, made orthogonal by Löwdin's method, and our own script averages over energy, so counts and shares are approximate.", "A shell's centre is the mean energy of the middle 80% of its filled states, over all its element's atoms, and its marks are the means around their 10% and 90% points. Its count includes its share of the bonds, so a formally empty shell has one too.", "In our tests against measurement (in arXiv:1505.05245 and arXiv:2007.11150), r²SCAN put the d states of Zn and Cd 1.6 to 3.2 eV too high.", "Energies are from the valence-band top, and states are counted down to −12 eV, or −17 for Cd 4d, Sn 5s, Sn 5p, Se 4p and S 3p. A shell may have gaps between its marks, so its centre is a mean and needn't be a level. Weight in a distant band can pull a mark far out, and the centre too.", "The shares of the highest filled and the lowest empty state are means over any states that are degenerate with them. Those within 0.3 eV can differ, since a flatter band nearby can outweigh that state.", "These states are calculated without spin–orbit coupling, which would split Se 4p and Sn 5p, and could mix or swap the make-up of the band edges.", "The remaining notes are on the crystal's structure and ground state.", "The ground state's two gaps alone don't show whether spin–orbit coupling has inverted the bands.", "r²SCAN+rVV10 puts Cu's and Ag's filled d levels too high, so such a compound's gap is typically 0.6 to 1.1 eV too narrow, and can close."], "caution": "Some of these results are doubtful; see the notes after them.", "values": {"filled_shells": {"Ag 4d": {"electrons_per_atom": 9.8, "centre_eV": -3.31, "lower_mark_eV": -4.5, "upper_mark_eV": -1.4}, "Cd 4d": {"electrons_per_atom": 10.0, "centre_eV": -8.56, "lower_mark_eV": -8.7, "upper_mark_eV": -8.2}, "Sn 5s": {"electrons_per_atom": 1.2, "centre_eV": -8.73, "lower_mark_eV": -13.9, "upper_mark_eV": -5.6}, "Sn 5p": {"electrons_per_atom": 2.0, "centre_eV": null, "lower_mark_eV": null, "upper_mark_eV": -2.1}, "Se 4p": {"electrons_per_atom": 4.8, "centre_eV": -2.83, "lower_mark_eV": -5.3, "upper_mark_eV": -0.6}, "S 3p": {"electrons_per_atom": 4.9, "centre_eV": -3.29, "lower_mark_eV": -5.6, "upper_mark_eV": -0.9}}, "shares_within_0.3_eV_of_the_valence_band_top_percent": {"Se 4p": 60, "Ag 4d": 23, "S 3p": 13, "Sn 5p": 1, "the rest": 2}, "shares_within_0.3_eV_of_the_conduction_band_bottom_percent": {"Se 4p": 17, "Sn 5s": 15, "S 3p": 11, "Ag 4d": 4, "the rest": 52}, "shares_of_the_highest_filled_state_percent": {"Se 4p": 60, "Ag 4d": 22, "S 3p": 15, "Sn 5p": 1, "Cd 4d": 1, "the rest": 1}, "shares_of_the_lowest_empty_state_percent": {"Sn 5s": 17, "Se 4p": 12, "S 3p": 5, "Ag 4d": 2, "the rest": 64}}, "structure": {"cell": {"a": 8.15, "b": 8.374, "c": 12.09}, "sites": [["Ag", "8b", 0.25, 0.25, 0], ["Cd", "4a", 0, 0, 0.2307], ["Sn", "4a", 0, 0, 0.7364], ["Se", "8c", 0, 0.2444, 0.8605], ["S", "8d", 0.2376, 0, 0.6143]], "relaxed_in": "r²SCAN+rVV10", "starting_structure": "a calculated one from the Open Quantum Materials Database"}, "ground_state": {"method": "r²SCAN+rVV10", "program": "our DFT code", "energy_above_hull_meV_per_atom": 24, "magnetic_order": "none"}, "notes_on_the_results": {"notes": ["Part of Sn 5p lies far down, among the s bands, which pull its lower mark down to −13.2 eV, and can pull its centre too, which comes out at −5.95 eV, so neither is given as a value.", "At the conduction-band bottom the band is so light that few k-points lie near it, so the shares within 0.3 eV of it may be off by 10 points.", "The rest of the states lies in shells that aren't named, such as most elements' outer s, or in no orbital, as between the atoms. At the conduction-band bottom it is so large that the named shells are a poor description. Most metals' empty p shells aren't projected on, so their neighbours' counts and shares take in part of that weight."]}, "run_times": {"this_property": ["Our DFT code, r²SCAN+rVV10 single point with density of states (8 atoms, 6×6×6 k-mesh, 11×11×11 k-mesh for the density of states): 53 s on 16 vCPUs (AMD EPYC)."]}}